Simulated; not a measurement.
{"formula": "ZrTaRu2", "space_group": "P4/mmm", "property": "magnetic moments under pressure", "method": {"name": "r²SCAN, from cells of slightly less and more volume with the shape and atoms relaxed, at 0 K", "program": "dft", "known_error": "In our tests of r²SCAN on three strongly magnetic metals, the net moment's fall with pressure was within 12% of the measured one in two of them, but three times too small in YFe₂, and in 29 crystals whose d ln m/d ln V was 1 or more, another meta-GGA found no magnetic order in half, and typically differed by a factor of two in the rest."}, "notes": ["The values leave out spin–orbit coupling."], "caution": "Some of these results are doubtful; see the notes after them.", "values": {"log_moment_slope_with_log_volume": 4.95, "hydrostatic_bulk_modulus_GPa": 212}, "structure": {"cell": {"a": 3.169, "c": 6.584}, "sites": [["Zr", "1a", 0, 0, 0], ["Ta", "1b", 0, 0, 0.5], ["Ru", "2h", 0.5, 0.5, 0.2655]], "relaxed_in": "r²SCAN", "starting_structure": "a calculated one, made by putting other elements into a structure from the Materials Project or the Crystallography Open Database and relaxing it with the learned potential PET-OMat"}, "ground_state": {"method": "r²SCAN", "program": "dft", "energy_above_hull_meV_per_atom": 45, "magnetic_order": "ferromagnetic", "kind_of_order_is_decided_in_this_method": false}, "notes_on_the_results": {"notes": ["With 2% less and more volume (steps of 0.02 in ln V), and the shape and atoms relaxed, in the same magnetic order, the pressure changes by +4.42 and −4.05 GPa, which is a bulk modulus of 212 GPa. Each 1% of volume changes a by 0.25% and c by 0.50%.", "The integral of the spin density's size, which is 0.15 μB per atom, changes by −10.72% when squeezed and by +9.08% when stretched, so d ln m/d ln V is 4.95. The net moment changes by −0.053 and +0.048 μB per formula unit.", "Its elastic constants didn't settle whether the structure is mechanically stable, and these results are for it with its symmetry kept.", "The remaining notes are on the crystal's structure and ground state.", "The magnetic order is undecided, since the lowest states are too close to rank with confidence. DFT often gives a metal weak moments that the real one lacks, so this one's may not be real."]}, "run_times": {"this_property": ["r²SCAN relaxation in a fixed cell, 7 runs (4 atoms, 3,150 k-points, spin-polarised): from 13 s (1 step) to 26 s (3 steps) on 16 vCPUs, summing to 2.2 min."]}}